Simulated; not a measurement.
{"series": "Permittivity and gap: Ruddlesden–Popper Sr₂MO₄, stress-free", "what_changes": "M", "about": "These values are gathered from the members' own records, and the series may have further members that aren't given here. A pair of members is compared in the methods that have both. The methods disagree on it if two put it in opposite orders, each by more than any stated margin, and it's otherwise too close to tell if one is within that margin. Signs are counted likewise. A percentage is null where the mean size is within the margin. Agreement between methods doesn't show that they're right.", "quantities": [{"quantity": "1000 over the mean static permittivity", "methods_and_checks": [{"for": ["Hf", "Sn", "Zr"], "about": "DFT in VASP at 0 K, in small ordered cells, from structures that the learned potential PET-MAD proposed. Each functional has its own relaxations. A ferroelectric cell's permittivity is that of one frozen domain. So a dopant or strain that makes it more polar can lower it here, and yet raise it at room temperature, by bringing the Curie point nearer. No such permittivity has a check against measurements. Of the checks against measurements that bear on such cells, r²SCAN+rVV10 passed 2 and missed none, as the members' records say."}, {"for": ["Ti"], "about": "DFT in VASP at 0 K, in small ordered cells, from structures that the learned potential PET-MAD proposed. Each functional has its own relaxations. A ferroelectric cell's permittivity is that of one frozen domain. So a dopant or strain that makes it more polar can lower it here, and yet raise it at room temperature, by bringing the Curie point nearer. No such permittivity has a check against measurements. Of the checks against measurements that bear on such cells, r²SCAN+rVV10 passed 2 and missed 2, as the members' records say."}], "members": [{"member": "Hf", "r²SCAN+rVV10": 51.2, "PBEsol": 48.4, "LDA": 51.2}, {"member": "Sn", "r²SCAN+rVV10": 68.5, "PBEsol": 67.1, "LDA": 71.0}, {"member": "Ti", "r²SCAN+rVV10": 18.8, "PBEsol": 15.4, "LDA": 19.5}, {"member": "Zr", "r²SCAN+rVV10": 46.1, "PBEsol": 42.9, "LDA": 46.2}], "agreement": {"margin": 0.6, "all methods": {"on_each_member's_sign": {"agree": 4, "disagree": 0}, "on_each_pair's_order": {"agree": 6, "disagree": 0}}, "PBEsol against r²SCAN+rVV10": {"on_each_member's_sign": {"agree": 4, "disagree": 0}, "on_each_pair's_order": {"agree": 6, "disagree": 0}, "mean_difference": -2.7, "mean_absolute_difference_as_percent_of_the_mean_size": 5.9, "mean_absolute_difference_in_changes_between_members_as_percent_of_their_mean_size": 4.2}, "LDA against r²SCAN+rVV10": {"on_each_member's_sign": {"agree": 4, "disagree": 0}, "on_each_pair's_order": {"agree": 6, "disagree": 0}, "mean_difference": 0.825, "mean_absolute_difference_as_percent_of_the_mean_size": 1.8, "mean_absolute_difference_in_changes_between_members_as_percent_of_their_mean_size": 5.3}}}, {"quantity": "the permittivity between fields of ±1 MV/cm along the most polarisable axis", "methods_and_checks": [{"for": ["Hf", "Sn", "Zr"], "about": "DFT in VASP at 0 K, in small ordered cells, from structures that the learned potential PET-MAD proposed. Each functional has its own relaxations. For such cells it has no check against measurements."}, {"for": ["Ti"], "about": "DFT in VASP at 0 K, in small ordered cells, from structures that the learned potential PET-MAD proposed. Each functional has its own relaxations. Of the checks against measurements that bear on such cells, r²SCAN+rVV10 passed none and missed 1, as the members' records say."}], "members": [{"member": "Hf", "r²SCAN+rVV10": 22.3, "PBEsol": 23.7, "LDA": 22.3}, {"member": "Sn", "r²SCAN+rVV10": 16.5, "PBEsol": 16.5, "LDA": 15.6}, {"member": "Ti", "r²SCAN+rVV10": 67.4, "PBEsol": 82.1, "LDA": 65.8}, {"member": "Zr", "r²SCAN+rVV10": 25.1, "PBEsol": 27.2, "LDA": 25.2}], "agreement": {"margin": 2.0, "all methods": {"on_each_member's_sign": {"agree": 4, "disagree": 0}, "on_each_pair's_order": {"agree": 6, "disagree": 0}}, "PBEsol against r²SCAN+rVV10": {"on_each_member's_sign": {"agree": 4, "disagree": 0}, "on_each_pair's_order": {"agree": 6, "disagree": 0}, "mean_difference": 4.55, "mean_absolute_difference_as_percent_of_the_mean_size": 13.9, "mean_absolute_difference_in_changes_between_members_as_percent_of_their_mean_size": 28.8}, "LDA against r²SCAN+rVV10": {"on_each_member's_sign": {"agree": 4, "disagree": 0}, "on_each_pair's_order": {"agree": 6, "disagree": 0}, "mean_difference": -0.6, "mean_absolute_difference_as_percent_of_the_mean_size": 2.0, "mean_absolute_difference_in_changes_between_members_as_percent_of_their_mean_size": 3.9}}}, {"quantity": "the gap, in eV", "methods_and_checks": ["DFT in VASP at 0 K, in small ordered cells, from structures that the learned potential PET-MAD proposed. Each functional has its own relaxations, but for the hybrids and any G₀W₀, which are on the r²SCAN+rVV10 structures. Of the checks against measurements that bear on such cells, HSE06 passed 1 and missed none, as the members' records say."], "members": [{"member": "Hf", "r²SCAN+rVV10": 4.36, "PBEsol": 3.72, "LDA": 3.65, "HSE06": 5.43, "dielectric-dependent hybrid": 6.12}, {"member": "Sn", "r²SCAN+rVV10": 3.64, "PBEsol": 2.92, "LDA": 3.17, "HSE06": 4.65, "dielectric-dependent hybrid": 5.39}, {"member": "Ti", "r²SCAN+rVV10": 2.43, "PBEsol": 2.0, "LDA": 1.99, "HSE06": 3.55, "dielectric-dependent hybrid": 3.82, "G₀W₀": 4.24}, {"member": "Zr", "r²SCAN+rVV10": 3.9, "PBEsol": 3.31, "LDA": 3.29, "HSE06": 4.95, "dielectric-dependent hybrid": 5.59}], "agreement": {"margin": 0.02, "all methods": {"on_each_member's_sign": {"agree": 4, "disagree": 0}, "on_each_pair's_order": {"agree": 6, "disagree": 0}}, "PBEsol against r²SCAN+rVV10": {"on_each_member's_sign": {"agree": 4, "disagree": 0}, "on_each_pair's_order": {"agree": 6, "disagree": 0}, "mean_difference": -0.595, "mean_absolute_difference_as_percent_of_the_mean_size": 16.6, "mean_absolute_difference_in_changes_between_members_as_percent_of_their_mean_size": 15.2}, "LDA against r²SCAN+rVV10": {"on_each_member's_sign": {"agree": 4, "disagree": 0}, "on_each_pair's_order": {"agree": 6, "disagree": 0}, "mean_difference": -0.558, "mean_absolute_difference_as_percent_of_the_mean_size": 15.6, "mean_absolute_difference_in_changes_between_members_as_percent_of_their_mean_size": 15.7}, "HSE06 against r²SCAN+rVV10": {"on_each_member's_sign": {"agree": 4, "disagree": 0}, "on_each_pair's_order": {"agree": 6, "disagree": 0}, "mean_difference": 1.06, "mean_absolute_difference_as_percent_of_the_mean_size": 29.7, "mean_absolute_difference_in_changes_between_members_as_percent_of_their_mean_size": 5.8}, "dielectric-dependent hybrid against r²SCAN+rVV10": {"on_each_member's_sign": {"agree": 4, "disagree": 0}, "on_each_pair's_order": {"agree": 6, "disagree": 0}, "mean_difference": 1.65, "mean_absolute_difference_as_percent_of_the_mean_size": 46.0, "mean_absolute_difference_in_changes_between_members_as_percent_of_their_mean_size": 19.3}}}]}